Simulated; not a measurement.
{"formula": "Ti3V3Au2", "space_group": "Pmm2", "property": "electric field gradients and quadrupole couplings", "method": {"name": "r²SCAN", "program": "dft", "known_error": "These runs use the DFT code's usual PAW data, as the ground state did."}, "notes": ["The gradients are for atoms at rest. Vzz is the tensor's principal value of largest size. A coupling is the size of eQVzz/h, for the isotope's tabulated quadrupole moment Q (Stone, IAEA, INDC(NDS)-0833, 2021). A site's number counts its element's sites in the structure's order.", "Spin–orbit coupling is left out, which can move the gradients at and beside Au. In our tests it moved some heavy elements' by next to nothing, and Bi's in Bi₂Se₃ by over half.", "The remaining notes are on the crystal's structure and ground state.", "r²SCAN can give a metal moments that are too large, or that the real one lacks, and can choose the wrong order.", "r²SCAN's large moments on V made several metals' volumes over 5% too large in our tests."], "caution": "Some of these results are doubtful; see the notes after them.", "structure": {"cell": {"a": 4.985, "b": 5.001, "c": 4.987}, "sites": [["Ti", "1a", 0, 0, 0], ["Ti", "2h", 0.5, 0.2492, 0.2608], ["V", "1a", 0, 0, 0.4992], ["V", "2f", 0.2494, 0.5, 0.7463], ["Au", "1b", 0, 0.5, 0.2493], ["Au", "1c", 0.5, 0, 0.7585]], "relaxed_in": "r²SCAN", "starting_structure": "a calculated one from the Open Quantum Materials Database"}, "values": {"sites": {"Ti1": {"Vzz_1e21_V_per_m2": 1.32, "asymmetry": 0.73, "isotope": "49Ti", "quadrupole_coupling_size_MHz": 7.86, "highest_NQR_line_MHz": 1.59}, "Ti2": {"Vzz_1e21_V_per_m2": 3.39, "asymmetry": 0.14, "isotope": "49Ti", "quadrupole_coupling_size_MHz": 20.3, "highest_NQR_line_MHz": 4.33}, "V1": {"Vzz_1e21_V_per_m2": -1.43, "asymmetry": 0.81, "isotope": "51V", "quadrupole_coupling_size_MHz": 1.8, "highest_NQR_line_MHz": 0.359}, "V2": {"Vzz_1e21_V_per_m2": 1.33, "asymmetry": 0.32, "isotope": "51V", "quadrupole_coupling_size_MHz": 1.67, "highest_NQR_line_MHz": 0.354}, "Au1": {"Vzz_1e21_V_per_m2": 2.12, "asymmetry": 0.89, "Vzz_axis": "at 59° to its shortest bond (to V)", "isotope": "197Au", "quadrupole_coupling_size_MHz": 28.1, "highest_NQR_line_MHz": 15.8}, "Au2": {"Vzz_1e21_V_per_m2": -0.79, "asymmetry": 0.68, "Vzz_axis": "along a", "isotope": "197Au", "quadrupole_coupling_size_MHz": 10.4, "highest_NQR_line_MHz": 5.6}}}, "ground_state": {"method": "r²SCAN", "program": "dft", "energy_above_hull_meV_per_atom": null, "magnetic_order": "ferrimagnetic", "kind_of_order_is_decided_in_this_method": false}, "notes_on_the_results": {"notes": ["By Löwdin's projections in the DFT code, Au1's d orbitals hold 9.45 electrons, and dxy + dx²−y² − (dxz + dyz)/2 − dz² is +0.01, with z along the axis of Vzz; Au2's d orbitals hold 9.45 electrons, and dxy + dx²−y² − (dxz + dyz)/2 − dz² is +0.01, with z along the axis of Vzz. These counts move charge from anions to cations, so they compare only between sites with like neighbours, and to about 0.03 electron. A positive imbalance makes Vzz more positive, but uneven p orbitals, which aren't counted, often outweigh it.", "The gradient at Au1 and Au2 is less sure than the known error says. Those of linear gold(I) were 11 to 38% too small, and those of square-planar gold(III) up to 1.9 mm/s off, most of all where the measured one is near zero.", "At Ti1, Ti2, V1 and V2, a coarser mesh of k-points may change the gradient by up to a quarter, or by 0.04 × 10²¹ V/m² where it is small.", "The gradients are those of the magnetic state, whose order, uneven filling of the orbitals or slight distortion can give a site a gradient or an asymmetry that the structure's symmetry forbids. Where it makes a site's atoms differ, the largest is given. Vzz runs from −0.91 to +1.33 at V2. An NQR line leaves out the hyperfine field of that order, which would split it.", "Where the asymmetry is near 1, Vzz's sign and axis say little.", "The remaining notes are on the crystal's structure and ground state.", "The magnetic order is undecided, since most of the net moment is that of V spins, alone or in chains or layers, on which the other spins' couplings largely cancel, and no order was obtained that differs only in that these alternate.", "We don't give the energy above the hull, which is in doubt."]}, "run_times": {"this_property": ["r²SCAN single point with electric field gradients (8 atoms, 3,168 k-points, spin-polarised): 2.7 min on 16 vCPUs (Intel Xeon).", "r²SCAN single point with electric field gradients on a coarser k-mesh as a check (8 atoms, 1,458 k-points, spin-polarised): 3.8 min on 16 vCPUs (Intel Xeon).", "r²SCAN single point (8 atoms, 686 k-points, spin-polarised): 3.3 min on 16 vCPUs (Intel Xeon).", "Together these used 2.6 vCPU-hours."]}}